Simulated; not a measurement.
{"formula": "NH4MgPO4·6H2O", "space_group": "Pmn2_1", "property": "point defect", "of": {"defect": "O vacancy", "site": ["O", "2a", 0, 0.4469, 0.2819]}, "method": {"name": "r²SCAN+rVV10 supercell at one k-point, searched from several starting structures in PBEsol, corrected for its size, and set against HSE06's band edges", "program": "VASP 6.6.1, with our DFT code for the band edges and the permittivity, and pydefect 0.10.1 for the correction", "known_error": "Seven anion vacancies' levels were 0.6 eV from measured ones on average; formation energies were 0.5 eV off for Schottky and Frenkel pairs, nearly all in halides, and a like calculation of neutral oxygen vacancies was 0.8 eV off."}, "notes": ["The remaining notes are on the crystal's structure and ground state.", "In a crystal of molecules, the gap in r²SCAN+rVV10 was typically 35 to 45% narrower than by G₀W₀ in our tests."], "caution": "Some of these results are doubtful; see the notes after them.", "values": {"host_band_gap_eV": 6.72, "stable_charges": [2, 0], "further_charges_may_be_stable": true, "transition_levels": [{"charges": "+2/0", "above_valence_band_eV": 2.37, "below_conduction_band_eV": 4.35}], "formation_energy_with_fermi_level_at_valence_band_top_eV": {"+2": -3.26, "0": 1.47}, "formation_energy_with_fermi_level_in_mid_gap_eV": 1.47, "growth_for_these_energies": {"chemical_potentials_from_elements_at_0_K_eV": {"O": -2.49}, "in_equilibrium_with": ["N₂ gas at 1000 K and 1 bar", "solid H₂O from the Materials Project", "solid MgHPO₄·3H₂O from the Materials Project"]}}, "structure": {"cell": {"a": 6.902, "b": 6.049, "c": 11.128}, "sites": [["N", "2a", 0, 0.1217, 0.0003], ["H", "2a", 0, 0.1449, 0.0915], ["H", "2a", 0, 0.2709, 0.9529], ["H", "2a", 0, 0.678, 0.3959], ["H", "2a", 0, 0.7769, 0.5278], ["H", "4b", 0.1205, 0.0275, 0.9803], ["H", "4b", 0.1169, 0.5084, 0.2412], ["H", "4b", 0.1808, 0.877, 0.7166], ["H", "4b", 0.1798, 0.6673, 0.9331], ["H", "4b", 0.202, 0.2953, 0.5544], ["H", "4b", 0.2512, 0.1245, 0.7298], ["Mg", "2a", 0, 0.1289, 0.3613], ["P", "2a", 0, 0.499, 0.733], ["O", "2a", 0, 0.4469, 0.2819], ["O", "2a", 0, 0.5198, 0.8714], ["O", "2a", 0, 0.7314, 0.6752], ["O", "2a", 0, 0.8163, 0.4412], ["O", "4b", 0.1839, 0.3755, 0.6918], ["O", "4b", 0.2062, 0.0304, 0.2411], ["O", "4b", 0.2224, 0.235, 0.4718]], "relaxed_in": "r²SCAN+rVV10", "starting_structure": "a measured one from the Crystallography Open Database"}, "ground_state": {"method": "r²SCAN+rVV10", "program": "our DFT code", "energy_above_hull_meV_per_atom": 0, "magnetic_order": "none"}, "notes_on_the_results": {"notes": ["Charges from +2 to 0 were calculated, in a supercell of 116 atoms whose images lie 9.2 Å apart. There, at one mean-value k-point, away from Γ, VASP relaxed nine defect structures with PBEsol, and then, with r²SCAN+rVV10, the best at each charge that the defect held. A relaxation stops, often at its first step in the second functional, once it is predicted to gain under 4 meV more in the first or 8 meV in the second, and that gain is counted. One that runs out of steps may have up to 50 meV left. The size correction (after Kumagai and Oba) uses a static permittivity of 5.4 to 6.9 by axis. Of the seven sites that O has, only three were calculated.", "Aligned by the mean electrostatic potential, HSE06's valence-band top lies 0.79 eV below r²SCAN+rVV10's, and its conduction-band bottom 0.51 eV above r²SCAN+rVV10's, whose gap is 5.42 eV with the supercell's settings. Unless it is said below, a deep level stays put while those edges move, so its depth changes by that edge's shift.", "The level (+2/0) takes more than one electron at once (negative U), and there the charge +1 lies 1.29 eV higher.", "At a charge of +2, one H atom nearby moves 1.0 Å away from the site, and then has 1 O at 0.97 Å, while 2 other H atoms move 0.5 to 0.7 Å. At a charge of 0, its 2 nearest H (at first 1.00 Å away) move about 0.5 Å inwards.", "By these energies the crystal can't form from H₂, N₂ and O₂ at 1000 K and 1 bar (−0.71 eV for H, −1.03 eV for N and −1.10 eV for O), so the growth that needs the least of those gases is taken, whether or not it is the best.", "It didn't settle on every site, so a lower one may have been missed. No run was made at a negative charge, since the search stops where PBEsol shows no level of the defect's own for more electrons, so such a state isn't ruled out.", "With the Fermi level at the valence-band top, the formation energy is 0.40 eV at a charge of +1. By these runs that charge is never stable.", "With the Fermi level less than 1.63 eV above the valence-band top its energy is below zero, so it would form until it had pushed the Fermi level back.", "Only the nearest neighbours are listed, so longer bonds may be left out. HSE06 often makes so wide a gap too narrow, by a few tenths of an eV or, in the widest, by over 2 eV, so levels may lie further from one edge or both than is given, and one just inside the true gap may be missed. The edges' error also passes into the formation energies of charged states, and of those with a shallow or localised carrier."]}, "run_times": {"this_property": ["Our DFT code, r²SCAN single point (58 atoms, 24 k-points): 25 s on 4 vCPUs (AMD EPYC).", "Our DFT code, r²SCAN single point (58 atoms, 90 k-points): 10 s on 16 vCPUs (AMD EPYC).", "Our DFT code, r²SCAN single point with band energies, 3 runs (58 atoms): from 16 s (24 k-points, bands at 58 k-points) to 25 s (75 k-points, bands at 4 k-points) on 16 vCPUs, summing to 64 s.", "Our DFT code, HSE06 single point with band energies (58 atoms, 18 k-points, bands at 1 k-point): 94 s on 16 vCPUs (AMD EPYC).", "Our DFT code, r²SCAN DFPT Γ-point phonons, permittivity and Born charges with their ground state (58 atoms, 24 k-points, further k-points of its own for the field's response): 4.7 min on 16 vCPUs (Intel Xeon).", "pydefect, finite-size charge corrections, 7 runs: 2 to 3 s each on 4 vCPUs (AMD EPYC), summing to 16 s.", "Its runs, timed or not, include those on the perfect crystal, and any on an element, but not those behind its hull of competing phases."]}}